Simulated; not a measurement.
{"material": "amorphous Al₂Mg₂O₅ on Si₃Ge", "family": "amorphous insulators on silicon, germanium and other cubic channels", "design": {"channel": "Si3Ge", "host": "Mg", "guest": "Al", "share": 0.5, "nitrogen": 0}, "what": "one periodic stack of amorphous Al₂Mg₂O₅ and Si₃Ge(001), with two interfaces", "formula": "Al32Mg32Ge24O96Si64", "method": "A stack is periodic, with two abrupt interfaces on Si₃Ge(001), and has no native oxide, interlayer, hydrogen or fixed charge. The insulator has just enough extra anions to take the electrons of the faces' cut bonds. The channel is an unstrained, ordered cell of eight atoms, and not a random alloy. The insulator was melted and quenched between the faces by the learned potential PET-MAD, with every mass set to 25 u, under restraints that keep the channel whole, its back bonds free of anions, the anions apart and the film unpolarised. Then r²SCAN relaxed it for up to about eight steps at one k-point, with the channel's inner planes held, and lined up the two sides by the potentials at their atoms. The insulator's edges are medians over 6 cells of the glass alone, which PET-MAD quenched and r²SCAN relaxed. They are from PBE0 with 1/ε∞ of exact exchange, in one snapshot of PET-MAD's zero-point and 300 K vibrations. The channel's edges are HSE06's at r²SCAN's lattice, with the valence edge raised as spin–orbit coupling raises r²SCAN's. The code is our DFT code, but for the channel's lattice and spin–orbit shift and the glass's ε∞, which are VASP's.", "check_against_measurements": {"summary": "This method failed its check, against internal photoemission from one group on 12 channels and photoemission from seven groups on silicon. Between channels, a change in the insulator's conduction edge over the channel's valence edge was 0.68 eV off (root mean square), where 0.5 was allowed and predicting no change gives 0.70. A change of insulator was 0.69 eV off for electrons, against 0.64, and 0.87 for holes, against 0.92. Without silica, both were about twice as far off as predicting no change. Against internal photoemission, the conduction edges of insulators other than silica lay 0.5 eV too low on silicon, on average, and 0.5 eV too high on germanium. Barriers for holes were 0.7 eV too high on average, and Al₂O₃'s and HfO₂'s on silicon 0.9 to 2.3 eV too high. Nine of the alloy channels weren't compared, SiGe among them. The channel's gap, which the barrier for electrons subtracts, is unchecked, as are the density, the permittivity and the bonds.", "properties": {}}, "caveats": ["The potential feels no long-range field, and it sets where the ions near the interface end up, and so the interface's dipole. Melting eight pairs again in r²SCAN moved their mean barriers by up to 0.7 eV, and the standard errors leave that out.", "A stack has a gap if r²SCAN gives it over 0.3 eV at its one k-point. The others are averaged in, and the mean is unsound if they are the majority.", "By our own rule, a cell is partly crystallised if its cations' strongest Bragg peak is over half a perfect crystal's. Glassy ones have 0.15 to 0.4 of it, and some lie between.", "The hybrid's gaps of these glasses can miss those of real films by about 2 eV either way. Silica's is 9.9 eV against a measured 8.9 (Afanas'ev and Stesmans, 2000)."], "against_photoemission": "This very pair wasn't compared. In the check's Al₂O₃ on Si, the insulator's conduction edge over the channel's valence edge is 1.37 eV below the median of 4 series of measurements (whose values span 0.6 eV), and the barrier for holes is 1.87 eV above the median of 6 series of measurements (whose values span 1.0 eV). In the check's Al₂Hf₂O₇ on Si, the insulator's conduction edge over the channel's valence edge is 0.76 eV below one group's measured value, and the barrier for holes is 1.77 eV above one group's measured value. In the check's AlLaO₃ on Si, the insulator's conduction edge over the channel's valence edge is within 0.1 eV of one group's measured value, and the barrier for holes is 0.36 eV above what follows from that group's gap of the insulator. In the check's MgO on Si, the insulator's conduction edge over the channel's valence edge is 0.80 eV below one group's measured value, and the barrier for holes is 0.31 eV above what follows from that group's gap of the insulator. This design may miss by another amount.", "this_stack": {"electron_barrier_ev": 1.799, "hole_barrier_ev": 3.881, "r2scan_gap_at_one_k_point_ev": 1.114}, "mean_of_all_stacks": {"electron_barrier_ev": 1.688, "hole_barrier_ev": 3.988, "percent_with_a_gap": 100.0}, "partly_crystallised": false, "strongest_bragg_peak_of_the_cations": 0.226, "mean_atom_of_the_channel_faces": {"bonds_to_insulator_anions": 2.0, "bonds_to_insulator_cations": 0.125, "bonds_along_the_face": 0.0, "share_with_under_four_bonds": 0.0}, "largest_force_left_ev_angstrom": 0.069, "quench_ps": 14.1, "structure_from_learned_potential": {"lattice_angstrom": [[10.99, 0.0, 0.0], [0.0, 10.99, 0.0], [0.0, 0.0, 32.64]], "sites_fractional": [["Si", 0.9767, 0.993, 0.4255], ["Si", 0.2894, 0.2686, 0.424], ["Si", 0.9884, 0.4765, 0.4224], ["Si", 0.2666, 0.7829, 0.4173], ["Si", 0.4863, 0.974, 0.4238], ["Si", 0.7796, 0.2705, 0.4256], ["Si", 0.4921, 0.4851, 0.4233], ["Si", 0.7948, 0.7656, 0.4208], ["Ge", 0.1309, 0.364, 0.3828], ["Si", 0.3889, 0.1249, 0.3813], ["Ge", 0.121, 0.8912, 0.3797], ["Si", 0.3802, 0.6297, 0.3813], ["Ge", 0.6299, 0.3703, 0.3824], ["Si", 0.8735, 0.1267, 0.3811], ["Ge", 0.6316, 0.8656, 0.383], ["Si", 0.895, 0.6258, 0.3783], ["Si", 0.0016, 0.2464, 0.3381], ["Ge", 0.2548, 0.0099, 0.337], ["Si", 0.0072, 0.755, 0.3361], ["Ge", 0.2507, 0.5009, 0.3388], ["Si", 0.5048, 0.2504, 0.3375], ["Ge", 0.748, 0.0014, 0.3382], ["Si", 0.5033, 0.7488, 0.3377], ["Ge", 0.7531, 0.5044, 0.3382], ["Si", 0.1236, 0.1264, 0.2946], ["Si", 0.3764, 0.3736, 0.2946], ["Si", 0.1236, 0.6264, 0.2946], ["Si", 0.3764, 0.8736, 0.2946], ["Si", 0.6236, 0.1264, 0.2946], ["Si", 0.8764, 0.3736, 0.2946], ["Si", 0.6236, 0.6264, 0.2946], ["Si", 0.8764, 0.8736, 0.2946], ["Si", 0.9986, 0.0014, 0.2535], ["Si", 0.2514, 0.2486, 0.2535], ["Si", 0.9986, 0.5014, 0.2535], ["Si", 0.2514, 0.7486, 0.2535], ["Si", 0.4986, 0.0014, 0.2535], ["Si", 0.7514, 0.2486, 0.2535], ["Si", 0.4986, 0.5014, 0.2535], ["Si", 0.7514, 0.7486, 0.2535], ["Ge", 0.1236, 0.3736, 0.2114], ["Si", 0.3764, 0.1264, 0.2114], ["Ge", 0.1236, 0.8736, 0.2114], ["Si", 0.3764, 0.6264, 0.2114], ["Ge", 0.6236, 0.3736, 0.2114], ["Si", 0.8764, 0.1264, 0.2114], ["Ge", 0.6236, 0.8736, 0.2114], ["Si", 0.8764, 0.6264, 0.2114], ["Si", 0.9986, 0.2486, 0.1684], ["Ge", 0.2514, 0.0014, 0.1684], ["Si", 0.9986, 0.7486, 0.1684], ["Ge", 0.2514, 0.5014, 0.1684], ["Si", 0.4986, 0.2486, 0.1684], ["Ge", 0.7514, 0.0014, 0.1684], ["Si", 0.4986, 0.7486, 0.1684], ["Ge", 0.7514, 0.5014, 0.1684], ["Si", 0.1236, 0.1264, 0.1263], ["Si", 0.3764, 0.3736, 0.1263], ["Si", 0.1236, 0.6264, 0.1263], ["Si", 0.3764, 0.8736, 0.1263], ["Si", 0.6236, 0.1264, 0.1263], ["Si", 0.8764, 0.3736, 0.1263], ["Si", 0.6236, 0.6264, 0.1263], ["Si", 0.8764, 0.8736, 0.1263], ["Si", 0.9999, 0.0003, 0.0833], ["Si", 0.2527, 0.2471, 0.0817], ["Si", 0.0047, 0.4937, 0.0861], ["Si", 0.2429, 0.7561, 0.0869], ["Si", 0.4968, 0.0028, 0.0834], ["Si", 0.7502, 0.2511, 0.0865], ["Si", 0.4965, 0.5022, 0.0857], ["Si", 0.7533, 0.7479, 0.0851], ["Ge", 0.1202, 0.3691, 0.0392], ["Si", 0.378, 0.1278, 0.0369], ["Ge", 0.1198, 0.8695, 0.0397], ["Si", 0.3685, 0.6333, 0.0483], ["Ge", 0.6173, 0.3695, 0.0452], ["Si", 0.8777, 0.1343, 0.0441], ["Ge", 0.6245, 0.8705, 0.043], ["Si", 0.8818, 0.6187, 0.0469], ["Si", 0.9749, 0.2652, 0.9967], ["Ge", 0.2697, 0.9724, 0.9945], ["Si", 0.0055, 0.7212, 0.0016], ["Ge", 0.2348, 0.5265, 0.0016], ["Si", 0.518, 0.244, 0.9969], ["Ge", 0.7273, 0.0318, 0.0041], ["Si", 0.4777, 0.7608, 0.0055], ["Ge", 0.7637, 0.4826, 0.0052], ["O", 0.5671, 0.231, 0.6888], ["O", 0.7388, 0.6285, 0.7639], ["O", 0.8604, 0.0215, 0.6011], ["O", 0.8788, 0.5032, 0.704], ["Al", 0.7165, 0.4787, 0.7793], ["Al", 0.2902, 0.8597, 0.8989], ["Mg", 0.1632, 0.0725, 0.8338], ["O", 0.1862, 0.7516, 0.7791], ["Al", 0.8449, 0.2821, 0.7702], ["Mg", 0.6967, 0.5642, 0.4967], ["O", 0.981, 0.9281, 0.5296], ["Mg", 0.9626, 0.5326, 0.8557], ["O", 0.6401, 0.3023, 0.9017], ["O", 0.6294, 0.1517, 0.9808], ["O", 0.2238, 0.2662, 0.7118], ["Al", 0.3094, 0.3831, 0.592], ["O", 0.4347, 0.0992, 0.8264], ["O", 0.7029, 0.3421, 0.7476], ["Mg", 0.2256, 0.8496, 0.6487], ["O", 0.6703, 0.175, 0.5463], ["O", 0.9073, 0.7787, 0.9717], ["O", 0.0215, 0.0712, 0.4641], ["Mg", 0.8669, 0.5782, 0.562], ["Al", 0.6751, 0.6269, 0.8912], ["Mg", 0.9946, 0.8385, 0.7718], ["Mg", 0.079, 0.0266, 0.9174], ["O", 0.6141, 0.7939, 0.6085], ["Al", 0.7223, 0.0455, 0.581], ["O", 0.0474, 0.1169, 0.6464], ["O", 0.9002, 0.582, 0.6207], ["Al", 0.6229, 0.0862, 0.6741], ["O", 0.4431, 0.7101, 0.6683], ["O", 0.2288, 0.9587, 0.9414], ["O", 0.0835, 0.4177, 0.8913], ["O", 0.2973, 0.5103, 0.9516], ["Mg", 0.3465, 0.6719, 0.5647], ["O", 0.2977, 0.7071, 0.9117], ["Mg", 0.0037, 0.7096, 0.6426], ["O", 0.8859, 0.877, 0.4415], ["O", 0.6384, 0.7083, 0.8452], ["Mg", 0.5139, 0.195, 0.5841], ["O", 0.7486, 0.2291, 0.4721], ["Al", 0.5106, 0.0002, 0.79], ["O", 0.7514, 0.7541, 0.6902], ["Mg", 0.2958, 0.9764, 0.5634], ["O", 0.5469, 0.0316, 0.4645], ["O", 0.8727, 0.3853, 0.4308], ["O", 0.953, 0.877, 0.6728], ["O", 0.7647, 0.6963, 0.4628], ["O", 0.8588, 0.2788, 0.901], ["Mg", 0.1599, 0.6907, 0.7185], ["O", 0.1398, 0.0051, 0.7766], ["Al", 0.2461, 0.8934, 0.7616], ["O", 0.5946, 0.1075, 0.7624], ["O", 0.7089, 0.7826, 0.9109], ["Al", 0.6214, 0.7878, 0.5558], ["O", 0.186, 0.6682, 0.6596], ["O", 0.2674, 0.2074, 0.4681], ["Mg", 0.9985, 0.4992, 0.7557], ["Al", 0.8332, 0.8603, 0.9334], ["O", 0.2471, 0.8571, 0.7089], ["O", 0.0357, 0.2058, 0.9558], ["O", 0.3855, 0.4649, 0.6862], ["O", 0.7857, 0.4346, 0.5305], ["O", 0.337, 0.5414, 0.6048], ["O", 0.1669, 0.9046, 0.8653], ["Mg", 0.0011, 0.2522, 0.5988], ["Al", 0.48, 0.0499, 0.878], ["O", 0.9848, 0.6874, 0.736], ["O", 0.0364, 0.6701, 0.8848], ["Al", 0.7662, 0.4002, 0.9213], ["O", 0.4051, 0.3377, 0.8595], ["O", 0.1718, 0.3175, 0.6083], ["O", 0.4768, 0.7637, 0.5357], ["O", 0.8019, 0.1889, 0.8104], ["Al", 0.0761, 0.8226, 0.5543], ["Al", 0.0204, 0.2742, 0.904], ["O", 0.8677, 0.3626, 0.9817], ["O", 0.4248, 0.1473, 0.9128], ["O", 0.6591, 0.9468, 0.5418], ["Mg", 0.4787, 0.5044, 0.8425], ["O", 0.8663, 0.4265, 0.7947], ["Mg", 0.3816, 0.4558, 0.4973], ["Al", 0.8324, 0.6492, 0.7204], ["Al", 0.2094, 0.5973, 0.794], ["Mg", 0.7194, 0.136, 0.918], ["Mg", 0.6272, 0.6765, 0.6525], ["O", 0.8808, 0.3194, 0.6394], ["O", 0.5251, 0.5573, 0.8977], ["Mg", 0.3445, 0.7681, 0.4954], ["O", 0.7885, 0.0023, 0.9549], ["O", 0.0855, 0.1553, 0.8778], ["O", 0.3805, 0.8717, 0.4398], ["Al", 0.3091, 0.3937, 0.7271], ["O", 0.5391, 0.5169, 0.4701], ["O", 0.832, 0.9059, 0.7542], ["O", 0.0034, 0.6881, 0.5365], ["Mg", 0.1982, 0.3999, 0.843], ["Al", 0.8153, 0.9029, 0.7001], ["Mg", 0.9055, 0.1923, 0.6809], ["O", 0.6687, 0.4992, 0.652], ["O", 0.3373, 0.9497, 0.619], ["Al", 0.7962, 0.2768, 0.5217], ["Mg", 0.1973, 0.2163, 0.6558], ["O", 0.4278, 0.315, 0.7632], ["O", 0.2208, 0.2409, 0.8077], ["O", 0.636, 0.0179, 0.8839], ["Al", 0.0188, 0.8156, 0.8661], ["O", 0.7774, 0.0589, 0.6873], ["O", 0.3971, 0.8741, 0.9898], ["Mg", 0.8678, 0.7922, 0.5055], ["O", 0.4682, 0.3321, 0.9618], ["Al", 0.6139, 0.8584, 0.8676], ["O", 0.5104, 0.6741, 0.9683], ["Al", 0.9804, 0.9757, 0.6309], ["Mg", 0.5036, 0.9111, 0.6304], ["Mg", 0.5314, 0.3854, 0.6583], ["O", 0.2342, 0.8185, 0.5445], ["O", 0.7902, 0.5098, 0.8809], ["O", 0.0412, 0.5163, 0.465], ["O", 0.4036, 0.9075, 0.7674], ["O", 0.3155, 0.5395, 0.8265], ["Mg", 0.752, 0.0365, 0.7867], ["O", 0.9215, 0.8052, 0.8238], ["Mg", 0.4336, 0.8427, 0.7101], ["Al", 0.4763, 0.2956, 0.9083], ["O", 0.4317, 0.3084, 0.6161], ["Al", 0.83, 0.4677, 0.6523], ["O", 0.1065, 0.6268, 0.9806], ["O", 0.1772, 0.099, 0.5391], ["O", 0.6056, 0.075, 0.618], ["Al", 0.025, 0.0801, 0.5179], ["O", 0.6214, 0.435, 0.8183], ["O", 0.6329, 0.9185, 0.8126], ["O", 0.0749, 0.8565, 0.6082], ["Al", 0.3812, 0.2511, 0.8135], ["O", 0.95, 0.9136, 0.9024], ["O", 0.3783, 0.3883, 0.4381], ["O", 0.7421, 0.694, 0.5402], ["O", 0.2959, 0.5939, 0.5147], ["Al", 0.57, 0.2526, 0.742], ["O", 0.4285, 0.0991, 0.5379], ["O", 0.2136, 0.5221, 0.7435], ["O", 0.5438, 0.9552, 0.6867], ["Al", 0.2953, 0.192, 0.5196], ["Al", 0.3354, 0.5939, 0.6565], ["O", 0.2005, 0.7438, 0.459], ["O", 0.7182, 0.5169, 0.955], ["Mg", 0.1527, 0.5887, 0.9182], ["Mg", 0.1296, 0.183, 0.7544], ["O", 0.9344, 0.2039, 0.5398], ["Al", 0.4138, 0.6119, 0.9313], ["Mg", 0.75, 0.7726, 0.8008], ["O", 0.4405, 0.8932, 0.879], ["O", 0.3357, 0.336, 0.5394], ["Mg", 0.7397, 0.3242, 0.8466], ["Al", 0.5765, 0.0632, 0.5145], ["O", 0.9616, 0.2349, 0.7382], ["Mg", 0.1297, 0.6242, 0.4965], ["O", 0.0811, 0.5156, 0.8102]]}, "structure_after_r2scan": {"lattice_angstrom": [[10.99, 0.0, 0.0], [0.0, 10.99, 0.0], [0.0, 0.0, 32.64]], "sites_fractional": [["Si", 0.9738, 0.9918, 0.4233], ["Si", 0.2856, 0.2658, 0.4222], ["Si", 0.9847, 0.4767, 0.4208], ["Si", 0.2649, 0.7804, 0.4158], ["Si", 0.4837, 0.9733, 0.4222], ["Si", 0.7759, 0.2716, 0.4235], ["Si", 0.4856, 0.4843, 0.4217], ["Si", 0.7918, 0.7641, 0.4187], ["Ge", 0.1276, 0.3627, 0.3821], ["Si", 0.3874, 0.1243, 0.3803], ["Ge", 0.12, 0.8896, 0.379], ["Si", 0.3781, 0.6294, 0.3803], ["Ge", 0.6255, 0.3711, 0.3815], ["Si", 0.8715, 0.127, 0.3802], ["Ge", 0.6294, 0.8656, 0.3821], ["Si", 0.8935, 0.6259, 0.3771], ["Si", 0.0002, 0.2457, 0.3372], ["Ge", 0.254, 0.0088, 0.3363], ["Si", 0.0064, 0.7544, 0.3354], ["Ge", 0.2497, 0.4994, 0.3382], ["Si", 0.5034, 0.2495, 0.3366], ["Ge", 0.7478, 0.0008, 0.3373], ["Si", 0.5021, 0.748, 0.3369], ["Ge", 0.7523, 0.504, 0.3375], ["Si", 0.1236, 0.1264, 0.2946], ["Si", 0.3764, 0.3736, 0.2946], ["Si", 0.1236, 0.6264, 0.2946], ["Si", 0.3764, 0.8736, 0.2946], ["Si", 0.6236, 0.1264, 0.2946], ["Si", 0.8764, 0.3736, 0.2946], ["Si", 0.6236, 0.6264, 0.2946], ["Si", 0.8764, 0.8736, 0.2946], ["Si", 0.9986, 0.0014, 0.2535], ["Si", 0.2514, 0.2486, 0.2535], ["Si", 0.9986, 0.5014, 0.2535], ["Si", 0.2514, 0.7486, 0.2535], ["Si", 0.4986, 0.0014, 0.2535], ["Si", 0.7514, 0.2486, 0.2535], ["Si", 0.4986, 0.5014, 0.2535], ["Si", 0.7514, 0.7486, 0.2535], ["Ge", 0.1236, 0.3736, 0.2114], ["Si", 0.3764, 0.1264, 0.2114], ["Ge", 0.1236, 0.8736, 0.2114], ["Si", 0.3764, 0.6264, 0.2114], ["Ge", 0.6236, 0.3736, 0.2114], ["Si", 0.8764, 0.1264, 0.2114], ["Ge", 0.6236, 0.8736, 0.2114], ["Si", 0.8764, 0.6264, 0.2114], ["Si", 0.9986, 0.2486, 0.1684], ["Ge", 0.2514, 0.0014, 0.1684], ["Si", 0.9986, 0.7486, 0.1684], ["Ge", 0.2514, 0.5014, 0.1684], ["Si", 0.4986, 0.2486, 0.1684], ["Ge", 0.7514, 0.0014, 0.1684], ["Si", 0.4986, 0.7486, 0.1684], ["Ge", 0.7514, 0.5014, 0.1684], ["Si", 0.1236, 0.1264, 0.1263], ["Si", 0.3764, 0.3736, 0.1263], ["Si", 0.1236, 0.6264, 0.1263], ["Si", 0.3764, 0.8736, 0.1263], ["Si", 0.6236, 0.1264, 0.1263], ["Si", 0.8764, 0.3736, 0.1263], ["Si", 0.6236, 0.6264, 0.1263], ["Si", 0.8764, 0.8736, 0.1263], ["Si", 0.9995, 0.0002, 0.0835], ["Si", 0.2519, 0.2473, 0.0818], ["Si", 0.0038, 0.4941, 0.0858], ["Si", 0.2425, 0.7559, 0.0865], ["Si", 0.4964, 0.0017, 0.0832], ["Si", 0.7489, 0.2523, 0.0864], ["Si", 0.4961, 0.5024, 0.0856], ["Si", 0.7521, 0.749, 0.0849], ["Ge", 0.1206, 0.3692, 0.0385], ["Si", 0.3766, 0.1271, 0.0369], ["Ge", 0.1175, 0.8698, 0.039], ["Si", 0.369, 0.6338, 0.0477], ["Ge", 0.6166, 0.371, 0.0444], ["Si", 0.8764, 0.1336, 0.0442], ["Ge", 0.6233, 0.8703, 0.0417], ["Si", 0.8788, 0.6185, 0.0466], ["Si", 0.9731, 0.2638, 0.9969], ["Ge", 0.269, 0.9721, 0.9942], ["Si", 0.0026, 0.7207, 0.0015], ["Ge", 0.2331, 0.5286, 0.0016], ["Si", 0.5162, 0.2428, 0.9969], ["Ge", 0.7267, 0.0324, 0.0039], ["Si", 0.4754, 0.7621, 0.0042], ["Ge", 0.7648, 0.4809, 0.0044], ["O", 0.5556, 0.226, 0.6875], ["O", 0.7293, 0.6228, 0.7636], ["O", 0.8536, 0.0206, 0.5994], ["O", 0.8686, 0.4996, 0.7025], ["Al", 0.7075, 0.4724, 0.7787], ["Al", 0.2839, 0.8604, 0.8986], ["Mg", 0.1571, 0.0714, 0.8337], ["O", 0.1753, 0.7494, 0.7783], ["Al", 0.8349, 0.2766, 0.7684], ["Mg", 0.6919, 0.5615, 0.4946], ["O", 0.973, 0.924, 0.5274], ["Mg", 0.9572, 0.5351, 0.8571], ["O", 0.6315, 0.3004, 0.9003], ["O", 0.627, 0.1509, 0.9797], ["O", 0.2124, 0.265, 0.7113], ["Al", 0.2995, 0.379, 0.5909], ["O", 0.4273, 0.0989, 0.8254], ["O", 0.6927, 0.337, 0.7461], ["Mg", 0.215, 0.846, 0.648], ["O", 0.663, 0.1709, 0.5444], ["O", 0.9073, 0.7768, 0.97], ["O", 0.0176, 0.0687, 0.4624], ["Mg", 0.8587, 0.5736, 0.5608], ["Al", 0.6684, 0.6281, 0.8907], ["Mg", 0.9851, 0.833, 0.7717], ["Mg", 0.071, 0.0302, 0.9183], ["O", 0.6072, 0.7881, 0.6077], ["Al", 0.7142, 0.0425, 0.58], ["O", 0.0373, 0.1124, 0.6455], ["O", 0.891, 0.5763, 0.6193], ["Al", 0.6117, 0.0812, 0.6731], ["O", 0.4307, 0.707, 0.6667], ["O", 0.2223, 0.959, 0.9409], ["O", 0.0761, 0.4179, 0.8911], ["O", 0.2932, 0.5102, 0.9512], ["Mg", 0.3375, 0.6692, 0.5642], ["O", 0.2938, 0.7079, 0.9113], ["Mg", 0.9934, 0.704, 0.6418], ["O", 0.8821, 0.876, 0.4384], ["O", 0.6294, 0.7079, 0.8448], ["Mg", 0.5056, 0.1909, 0.5831], ["O", 0.7443, 0.2292, 0.4698], ["Al", 0.5007, 0.9975, 0.7893], ["O", 0.741, 0.7489, 0.6896], ["Mg", 0.2872, 0.9717, 0.5619], ["O", 0.5427, 0.0296, 0.4634], ["O", 0.8671, 0.3877, 0.4284], ["O", 0.9421, 0.872, 0.6713], ["O", 0.7616, 0.6937, 0.4608], ["O", 0.8513, 0.2799, 0.8998], ["Mg", 0.149, 0.6874, 0.718], ["O", 0.1317, 0.0044, 0.7761], ["Al", 0.236, 0.8912, 0.7611], ["O", 0.5849, 0.1019, 0.7605], ["O", 0.7048, 0.7831, 0.91], ["Al", 0.6143, 0.7834, 0.5551], ["O", 0.1746, 0.6645, 0.6587], ["O", 0.2641, 0.205, 0.4664], ["Mg", 0.9887, 0.496, 0.7555], ["Al", 0.8297, 0.8595, 0.9329], ["O", 0.2352, 0.8545, 0.7081], ["O", 0.029, 0.2039, 0.955], ["O", 0.374, 0.4611, 0.6852], ["O", 0.7791, 0.4316, 0.5285], ["O", 0.3254, 0.5374, 0.6038], ["O", 0.1617, 0.9041, 0.8643], ["Mg", 0.99, 0.2471, 0.5977], ["Al", 0.4733, 0.0499, 0.8773], ["O", 0.974, 0.6832, 0.7352], ["O", 0.0338, 0.6721, 0.8848], ["Al", 0.7558, 0.4004, 0.9189], ["O", 0.3963, 0.3364, 0.8593], ["O", 0.1615, 0.3131, 0.6068], ["O", 0.4696, 0.7599, 0.5352], ["O", 0.7924, 0.1834, 0.8086], ["Al", 0.0671, 0.8197, 0.553], ["Al", 0.013, 0.2744, 0.9038], ["O", 0.8675, 0.3615, 0.9819], ["O", 0.4157, 0.1462, 0.9119], ["O", 0.6507, 0.9425, 0.5412], ["Mg", 0.4717, 0.5027, 0.842], ["O", 0.8574, 0.42, 0.7927], ["Mg", 0.3747, 0.4513, 0.4962], ["Al", 0.8219, 0.6442, 0.7199], ["Al", 0.1994, 0.5951, 0.7936], ["Mg", 0.7122, 0.1346, 0.9184], ["Mg", 0.6164, 0.672, 0.6522], ["O", 0.8695, 0.3146, 0.6379], ["O", 0.5195, 0.5562, 0.8971], ["Mg", 0.3401, 0.7621, 0.4944], ["O", 0.7859, 0.0018, 0.9544], ["O", 0.0778, 0.1558, 0.8771], ["O", 0.3776, 0.8703, 0.4374], ["Al", 0.2991, 0.3913, 0.7268], ["O", 0.5327, 0.5152, 0.4685], ["O", 0.8223, 0.8997, 0.7534], ["O", 0.9957, 0.6847, 0.5352], ["Mg", 0.1898, 0.3983, 0.8429], ["Al", 0.8053, 0.8974, 0.6994], ["Mg", 0.8937, 0.1873, 0.6796], ["O", 0.6581, 0.4949, 0.6505], ["O", 0.3281, 0.9409, 0.6171], ["Al", 0.7891, 0.2734, 0.5199], ["Mg", 0.1829, 0.2162, 0.6556], ["O", 0.4182, 0.3118, 0.762], ["O", 0.213, 0.2403, 0.807], ["O", 0.6293, 0.0183, 0.8829], ["Al", 0.0136, 0.8169, 0.8657], ["O", 0.7664, 0.0528, 0.686], ["O", 0.3955, 0.8742, 0.9869], ["Mg", 0.861, 0.7883, 0.5045], ["O", 0.4652, 0.3295, 0.9615], ["Al", 0.6066, 0.8582, 0.8673], ["O", 0.5083, 0.6755, 0.9668], ["Al", 0.9705, 0.9713, 0.63], ["Mg", 0.4943, 0.9046, 0.6289], ["Mg", 0.5206, 0.3814, 0.6575], ["O", 0.2249, 0.8141, 0.5428], ["O", 0.7828, 0.5122, 0.8795], ["O", 0.0365, 0.5149, 0.4637], ["O", 0.3935, 0.9054, 0.7661], ["O", 0.3085, 0.5358, 0.8246], ["Mg", 0.7424, 0.0309, 0.7857], ["O", 0.9138, 0.8024, 0.8239], ["Mg", 0.4213, 0.8401, 0.7088], ["Al", 0.468, 0.2939, 0.9081], ["O", 0.4233, 0.3058, 0.6144], ["Al", 0.8193, 0.4632, 0.6512], ["O", 0.1042, 0.6268, 0.9803], ["O", 0.1697, 0.0944, 0.5372], ["O", 0.5973, 0.0709, 0.6167], ["Al", 0.0173, 0.0763, 0.5162], ["O", 0.6127, 0.4283, 0.8175], ["O", 0.6228, 0.9158, 0.8118], ["O", 0.0646, 0.8527, 0.6068], ["Al", 0.3732, 0.2509, 0.813], ["O", 0.9442, 0.9157, 0.9014], ["O", 0.3712, 0.3884, 0.4358], ["O", 0.7344, 0.6903, 0.5384], ["O", 0.2908, 0.5898, 0.5137], ["Al", 0.5595, 0.2476, 0.7408], ["O", 0.4207, 0.0949, 0.5366], ["O", 0.204, 0.5203, 0.7429], ["O", 0.5316, 0.9505, 0.6849], ["Al", 0.2878, 0.1877, 0.5182], ["Al", 0.3236, 0.5896, 0.6557], ["O", 0.1988, 0.7393, 0.4573], ["O", 0.7148, 0.5136, 0.9544], ["Mg", 0.1489, 0.5909, 0.9186], ["Mg", 0.1199, 0.1811, 0.7543], ["O", 0.9271, 0.2003, 0.5377], ["Al", 0.4094, 0.6121, 0.931], ["Mg", 0.7417, 0.7681, 0.8008], ["O", 0.4336, 0.8935, 0.8781], ["O", 0.3269, 0.3319, 0.5381], ["Mg", 0.7315, 0.3156, 0.8453], ["Al", 0.5689, 0.0583, 0.5138], ["O", 0.9512, 0.228, 0.7365], ["Mg", 0.1249, 0.622, 0.4957], ["O", 0.0707, 0.5147, 0.8101]]}, "definitions": "The barrier for holes is the channel's valence edge less the insulator's, and that for electrons is the insulator's conduction edge less the channel's. By our own rule, the glass's valence edge passes over one filled level for every 20 anions, which in oxides usually puts it 0.2 to 0.7 eV under the highest, and with nitrogen can put it further. Its conduction edge passes over up to as many empty levels that are spread over fewer than ten atoms.", "run_times": ["r²SCAN and HSE06 on the channel's crystal in our DFT code (8 atoms): 120 s on 16 vCPUs (Intel Xeon).", "melt, quench and vibrations of the glass with PET-MAD, 6 runs (126 atoms): 1,269 to 2,663 s each on 4 vCPUs (AMD EPYC, Intel Xeon).", "r²SCAN relaxation of the glass in our DFT code, 6 runs (126 atoms): 90 to 244 s each on 16 vCPUs (AMD EPYC, Intel Xeon).", "levels of the glass in our DFT code, once with HSE06 and twice with dielectric-dependent PBE0, 6 runs (126 atoms): 185 to 324 s each on 16 vCPUs (AMD EPYC).", "melt and quench of the insulator on the channel with PET-MAD, 10 runs (248 atoms): 538 to 3,860 s each on 16 vCPUs (AMD EPYC, Intel Xeon).", "r²SCAN relaxation of the stack in our DFT code, 10 runs (248 atoms): 122 to 525 s each on 16 vCPUs (AMD EPYC, Intel Xeon)."]}